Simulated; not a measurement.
{"formula": "FeNi9Si2", "space_group": "P4/mmm", "property": "electric field gradients and quadrupole couplings", "method": {"name": "r²SCAN", "program": "our DFT code", "known_error": "In our tests on 74 crystals, none a known magnet or with a U, 83 quadrupole couplings lay typically 10% from the measured ones, but small ones can be far off, and in four salts with nearly degenerate d orbitals Fe's Mössbauer splittings were mostly 1.6 to 3 times too large."}, "notes": ["The gradients are for atoms at rest. Vzz is the tensor's principal value of largest size. A coupling is the size of eQVzz/h, for the isotope's tabulated quadrupole moment Q (Stone, IAEA, INDC(NDS)-0833, 2021). A site's number counts its element's sites in the structure's order.", "The gradient at Ni1, Ni2, Ni3 and Ni4 is less sure than the known error says. In our repeats of gradients over 0.3 × 10²¹ V/m² that passed our other checks, our DFT code's and VASP's sizes differed by over a quarter at 17 of 48 sites of Ni and 12 of 44 of Ir, against 4% of all others.", "The gradients are those of the magnetic state, whose order, uneven filling of the orbitals or slight distortion can give a site a gradient or an asymmetry that the structure's symmetry forbids. Where it makes a site's atoms differ, the largest is given. An NQR line leaves out the hyperfine field of that order, which would split it.", "The remaining notes are on the crystal's structure and ground state.", "r²SCAN puts the magnetic metals Cr, Fe and Co too low in energy beside many of their compounds, so one that has been made can seem unstable, most of all where that element is among its competing phases.", "r²SCAN can give a metal moments that are too large, or that the real one lacks, and can choose the wrong order."], "caution": "Some of these results are doubtful; see the notes after them.", "values": {"sites": {"Fe": {"Vzz_1e21_V_per_m2": 1.54, "asymmetry": 0.0}, "Ni1": {"Vzz_1e21_V_per_m2": 0.87, "asymmetry": 0.0, "Vzz_axis": "along c", "isotope": "61Ni", "quadrupole_coupling_size_MHz": 3.39, "highest_NQR_line_MHz": 1.7}, "Ni2": {"Vzz_1e21_V_per_m2": -4.9, "asymmetry": 0.18, "Vzz_axis": "at right angles to c", "isotope": "61Ni", "quadrupole_coupling_size_MHz": 19.2, "highest_NQR_line_MHz": 9.65}, "Ni3": {"Vzz_1e21_V_per_m2": -4.29, "asymmetry": 0.0, "Vzz_axis": "along c", "isotope": "61Ni", "quadrupole_coupling_size_MHz": 16.8, "highest_NQR_line_MHz": 8.41}, "Ni4": {"Vzz_1e21_V_per_m2": -1.73, "asymmetry": 0.26, "Vzz_axis": "at right angles to c", "isotope": "61Ni", "quadrupole_coupling_size_MHz": 6.78, "highest_NQR_line_MHz": 3.43}, "Si": {"Vzz_1e21_V_per_m2": 0.04}}}, "structure": {"cell": {"a": 3.49, "c": 10.41}, "sites": [["Fe", "1a", 0, 0, 0], ["Ni", "1c", 0.5, 0.5, 0], ["Ni", "2e", 0, 0.5, 0.5], ["Ni", "2h", 0.5, 0.5, 0.3356], ["Ni", "4i", 0, 0.5, 0.1694], ["Si", "2g", 0, 0, 0.3346]], "relaxed_in": "r²SCAN", "starting_structure": "a calculated one from the Alexandria database"}, "ground_state": {"method": "r²SCAN", "program": "our DFT code", "energy_above_hull_meV_per_atom": 15, "magnetic_order": "ferromagnetic", "kind_of_order_is_decided_in_this_method": false}, "notes_on_the_results": {"notes": ["By Löwdin's projections, Ni2's d orbitals hold 8.87 electrons, and dxy + dx²−y² − (dxz + dyz)/2 − dz² is −0.04, with z along the axis of Vzz; Ni3's d orbitals hold 8.87 electrons, and dxy + dx²−y² − (dxz + dyz)/2 − dz² is −0.03, with z along the axis of Vzz; Ni4's d orbitals hold 8.84 electrons, and dxy + dx²−y² − (dxz + dyz)/2 − dz² is +0.02, with z along the axis of Vzz. These counts move charge from anions to cations, so they compare only between sites with like neighbours, and to about 0.03 electron. A positive imbalance makes Vzz more positive, but uneven p orbitals, which aren't counted, often outweigh it.", "At Fe and Si, a coarser mesh of k-points may change the gradient by up to a quarter, or by 0.04 × 10²¹ V/m² where it is small.", "At Si the asymmetry comes out as 0.00. Only Vzz is given as a value, and it shows only that the gradient is near zero, since in a metal so small a one may be mostly the k-mesh's noise.", "The remaining notes are on the crystal's structure and ground state.", "The magnetic order is undecided, since the lowest states are too close to rank with confidence."]}, "run_times": {"this_property": ["Our DFT code, r²SCAN single point with electric field gradients, 2 runs (12 atoms, spin-polarised): 41 s (726 k-points) and 68 s (1,452 k-points) on 16 vCPUs (AMD EPYC).", "Our DFT code, r²SCAN single point (12 atoms, 784 k-points, spin-polarised): 41 s on 16 vCPUs (AMD EPYC).", "Together these used 40 vCPU-minutes."]}}